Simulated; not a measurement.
{"material": "amorphous SiO₂/largely crystalline HfO₂ with an oxide layer of 75% Ca and 25% In", "family": "dipole layers between amorphous silica and largely crystalline hafnia", "design": {"dopant": "In", "codopant": "Ca", "share": 75}, "added_cations_1e14_per_cm2": {"Ca": 5.44, "In": 1.81}, "method": "Learned potentials made this structure. NEP89 quenched the two films, and PET-MAD relaxed them, and then, with every mass set to 25 u, melted the middle of the stack at 5000 K, held it at 3200 K for 4.5 ps, cooled it to 1400 K in 9 ps and then to 100 K, and relaxed it. r²SCAN at 500 eV (PAW, Γ point, dipole correction) then relaxed it for up to 12 steps, towards 0.12 eV/Å. Atoms tagged 0 stayed where the potentials put them, and those tagged 2 moved as one body. The undoped stacks' and crystalline oxides' values were calculated beforehand in the DFT code, with the same PAW files. A threshold shift is the vacuum step of a blank, which is the same stack with a layer of HfO₂, less this stack's.", "check_against_measurements": "This method missed its check: for six elements, differences between mean shifts were 0.32 V off, where 0.25 was allowed and predicting no change gives 0.44. That supports a large change's direction, and not its size. The other quantities are unchecked. No measured shift was compared for Ca. No measured shift was compared for In.", "limits": "There is no silicon channel, gate metal or fixed charge, and the layer was put at the interface by hand. The potentials have no explicit long-range electrostatics. PET-MAD's energies favour large dipoles more than r²SCAN's do, so it probably exaggerates differences between layers. The slab's free faces can set its gap. The melt's height is fixed by an assumed volume for each oxide, which the added thickness mostly repeats.", "note": "This is one small glass. Its step scatters from glass to glass by 0.6 to 1.2 V, depending on the layer, so only the mean of many is a prediction. A state's shares are as the DFT code divides it among the atoms, and another division would give other shares.", "zero_of_the_shifts": "The blank only adds HfO₂ to HfO₂, which should shift nothing, yet its vacuum step lies 0.26 ± 0.05 V from that of the stack with no layer, for an unknown cause. So the zero of these shifts is unsure by about that much, and those from the blank were mostly more negative than the measured ones.", "threshold_shift_of_all_cells_V": {"mean": -0.703, "standard_error": 0.071, "cells": 127, "mean_from_the_stack_with_no_layer": -0.442}, "r2SCAN": {"vacuum_step_hafnia_less_silica_eV": -1.637, "slab_gap_eV": 2.699, "highest_filled_state_shares": {"O": 0.95, "Si": 0.03, "Hf": 0.0, "Ca": 0.02, "In": 0.0}, "lowest_empty_state_shares": {"O": 0.55, "Si": 0.03, "Hf": 0.05, "Ca": 0.08, "In": 0.28}, "threshold_shift_V": 0.661, "largest_force_left_eV_per_angstrom": 0.273, "dopants": {"Ca": {"effective_coordination_number": 4.6, "oxygen_bond_angstrom": 2.342, "share_of_its_oxygens_on_Si": 0.58, "share_of_its_oxygens_on_Hf": 0.46}, "In": {"effective_coordination_number": 3.75, "oxygen_bond_angstrom": 2.071, "share_of_its_oxygens_on_Si": 0.5, "share_of_its_oxygens_on_Hf": 0.33}}, "Si_O_Si_bridges": 42, "oxygens_on_one_Si": 12, "O_O_bonds": 0}, "structure_from_the_learned_potentials": {"cell_angstrom": [10.5, 10.5, 29.0], "elements": "O O O O O O Si O Si Si Si O O O O O Si Si Si O O O O O O Si Si Si O O O Si O O O O Si O O O O Si O O O O Si Si O O Si Si O O Si O O O O O Si Si Si Si O O O Si O O O Si O O Hf O O Hf O Hf O O O Hf O Hf O O O O Hf O Hf Hf Hf Hf O O O O O O Hf O O O Hf O Hf O O O O Hf O O Hf Hf O O O Hf O O Hf O Hf O O O Hf Hf O O O Hf Hf O O O O Hf O O Ca Ca Ca O O O O O In Ca O In O Ca O Ca O", "tags": "10111001101101000101001001100010000101111001000010001111001111100101010121112212222122111221211121121122211112112222121221122112211122122111222111111111111111111", "positions_angstrom": [[7.947, 2.541, 10.197], [5.072, 6.774, 6.648], [6.003, 5.921, 9.993], [8.073, 4.702, 11.869], [1.954, 7.966, 12.044], [7.881, 7.636, 6.311], [1.552, 8.604, 6.654], [6.39, 8.458, 11.037], [4.457, 5.45, 9.862], [4.148, 9.952, 6.486], [6.994, 9.916, 11.443], [3.653, 6.573, 10.687], [2.979, 3.093, 6.555], [3.896, 2.088, 12.358], [3.766, 5.393, 8.378], [9.77, 1.144, 8.743], [4.413, 2.364, 6.787], [7.884, 6.832, 16.564], [8.202, 1.289, 9.147], [4.382, 4.012, 10.602], [1.189, 4.68, 8.137], [5.832, 3.13, 6.479], [3.216, 10.207, 13.025], [2.469, 7.542, 7.518], [9.342, 5.638, 5.59], [2.139, 6.567, 11.223], [4.113, 0.557, 11.968], [9.357, 4.074, 6.037], [6.7, 7.83, 8.503], [0.802, 9.751, 7.517], [1.132, 6.696, 9.961], [0.252, 5.694, 8.998], [4.373, 0.968, 5.939], [9.897, 6.681, 7.998], [2.63, 5.498, 6.055], [8.377, 7.004, 10.487], [3.447, 0.871, 8.94], [8.774, 2.36, 12.79], [0.555, 9.915, 10.101], [6.262, 3.062, 12.263], [9.931, 6.552, 12.469], [7.42, 2.819, 6.759], [1.883, 1.278, 8.757], [4.141, 4.463, 13.241], [0.444, 3.66, 5.949], [4.423, 2.023, 8.375], [1.805, 4.212, 6.68], [0.62, 0.262, 8.756], [9.088, 7.922, 16.261], [3.784, 10.035, 8.079], [9.432, 7.019, 6.458], [6.34, 7.835, 6.925], [5.696, 0.129, 12.186], [9.877, 4.941, 10.12], [6.851, 7.296, 10.002], [1.916, 5.221, 12.1], [8.34, 2.939, 5.351], [7.462, 1.465, 7.692], [2.266, 5.75, 14.664], [3.76, 0.38, 10.435], [4.712, 3.453, 12.094], [9.129, 5.771, 11.329], [2.504, 4.647, 13.535], [3.541, 6.37, 7.103], [8.438, 3.956, 7.435], [7.57, 0.04, 10.036], [2.795, 9.296, 5.781], [7.818, 3.106, 11.734], [5.598, 9.187, 6.361], [8.147, 9.843, 12.607], [0.24, 7.899, 5.914], [2.801, 8.594, 13.317], [7.692, 3.063, 21.631], [3.542, 2.908, 18.05], [2.234, 6.576, 19.451], [10.177, 4.84, 16.082], [7.692, 10.064, 21.632], [3.854, 1.309, 22.128], [5.024, 4.682, 16.259], [1.188, 6.558, 23.224], [7.736, 1.311, 23.588], [10.22, 6.56, 21.83], [10.219, 3.06, 21.832], [7.507, 3.094, 19.505], [2.483, 4.809, 23.6], [1.189, 3.058, 23.224], [1.039, 8.33, 19.726], [6.556, 7.351, 17.431], [8.841, 1.363, 19.913], [7.736, 4.81, 23.587], [6.443, 3.058, 23.218], [3.558, 8.362, 19.883], [9.106, 4.809, 22.116], [2.147, 3.025, 19.507], [4.715, 4.602, 18.146], [7.423, 10.074, 19.531], [0.042, 1.309, 23.644], [10.013, 1.336, 15.741], [8.805, 10.102, 18.056], [5.296, 1.308, 23.649], [3.772, 6.542, 18.023], [4.375, 8.746, 16.179], [1.189, 10.058, 23.224], [0.042, 4.81, 23.646], [2.442, 6.562, 21.642], [6.319, 1.337, 19.954], [10.14, 4.764, 18.123], [8.834, 4.766, 19.979], [4.893, 1.322, 18.541], [10.218, 10.058, 21.833], [3.478, 10.272, 18.054], [3.542, 1.323, 20.069], [4.967, 10.058, 21.836], [6.442, 6.557, 23.217], [2.483, 1.312, 23.601], [5.295, 8.307, 23.649], [4.842, 8.474, 18.118], [9.106, 1.309, 22.116], [0.814, 9.959, 17.745], [2.441, 3.063, 21.641], [7.693, 6.562, 21.631], [7.387, 6.63, 19.567], [0.857, 2.951, 17.706], [2.484, 8.311, 23.598], [3.855, 8.308, 22.127], [8.848, 8.243, 19.868], [10.078, 8.355, 18.186], [5.296, 4.808, 23.649], [7.735, 8.31, 23.586], [8.806, 3.039, 17.938], [2.132, 10.039, 19.554], [10.008, 1.28, 18.126], [0.041, 8.307, 23.646], [4.967, 3.058, 21.836], [6.271, 8.309, 19.77], [6.443, 10.057, 23.218], [9.106, 8.308, 22.116], [6.298, 4.949, 19.411], [6.02, 10.198, 18.031], [8.625, 6.22, 17.962], [4.967, 6.558, 21.835], [3.854, 4.808, 22.128], [2.441, 10.065, 21.642], [3.524, 4.768, 19.965], [10.122, 8.684, 11.486], [4.277, 6.535, 15.344], [2.361, 9.954, 16.088], [6.718, 1.129, 15.085], [1.832, 3.229, 13.957], [0.988, 1.274, 19.602], [1.076, 4.77, 19.58], [1.669, 8.643, 14.482], [8.518, 0.925, 14.217], [5.638, 9.661, 14.522], [6.101, 2.892, 17.952], [0.562, 3.125, 15.498], [0.753, 6.645, 17.918], [0.159, 6.691, 14.738], [4.228, 7.945, 13.58], [6.821, 3.552, 15.724], [7.505, 5.818, 15.428]]}, "structure_after_r2SCAN": {"cell_angstrom": [10.5, 10.5, 29.0], "elements": "O O O O O O Si O Si Si Si O O O O O Si Si Si O O O O O O Si Si Si O O O Si O O O O Si O O O O Si O O O O Si Si O O Si Si O O Si O O O O O Si Si Si Si O O O Si O O O Si O O Hf O O Hf O Hf O O O Hf O Hf O O O O Hf O Hf Hf Hf Hf O O O O O O Hf O O O Hf O Hf O O O O Hf O O Hf Hf O O O Hf O O Hf O Hf O O O Hf Hf O O O Hf Hf O O O O Hf O O Ca Ca Ca O O O O O In Ca O In O Ca O Ca O", "tags": "10111001101101000101001001100010000101111001000010001111001111100101010121112212222122111221211121121122211112112222121221122112211122122111222111111111111111111", "positions_angstrom": [[7.968, 2.477, 10.299], [5.072, 6.774, 6.648], [6.074, 5.841, 9.928], [8.082, 4.737, 11.845], [2.01, 8.056, 11.756], [7.881, 7.636, 6.311], [1.552, 8.604, 6.654], [6.336, 8.398, 10.99], [4.518, 5.412, 9.819], [4.148, 9.952, 6.486], [6.934, 9.86, 11.323], [3.746, 6.562, 10.624], [2.979, 3.093, 6.555], [3.942, 2.078, 12.356], [3.766, 5.393, 8.378], [9.77, 1.144, 8.743], [4.413, 2.364, 6.787], [7.307, 6.79, 15.914], [8.202, 1.289, 9.147], [4.443, 3.958, 10.532], [1.189, 4.68, 8.137], [5.832, 3.13, 6.479], [3.159, 10.263, 13.018], [2.469, 7.542, 7.518], [9.342, 5.638, 5.59], [2.2, 6.618, 11.047], [4.116, 0.549, 11.955], [9.357, 4.074, 6.037], [6.7, 7.83, 8.503], [0.802, 9.751, 7.517], [1.166, 6.743, 9.826], [0.252, 5.694, 8.998], [4.373, 0.968, 5.939], [9.897, 6.681, 7.998], [2.63, 5.498, 6.055], [8.389, 7.018, 10.462], [3.447, 0.871, 8.94], [8.737, 2.48, 12.956], [0.533, 9.941, 10.108], [6.261, 3.137, 12.346], [9.954, 6.562, 12.432], [7.42, 2.819, 6.759], [1.883, 1.278, 8.757], [4.004, 4.482, 13.098], [0.444, 3.66, 5.949], [4.423, 2.023, 8.375], [1.805, 4.212, 6.68], [0.62, 0.262, 8.756], [8.565, 7.838, 15.714], [3.784, 10.035, 8.079], [9.432, 7.019, 6.458], [6.34, 7.835, 6.925], [5.689, 0.088, 12.131], [9.897, 4.947, 10.126], [6.861, 7.252, 9.974], [1.878, 5.262, 11.865], [8.34, 2.939, 5.351], [7.462, 1.465, 7.692], [2.134, 5.756, 14.444], [3.749, 0.379, 10.43], [4.698, 3.458, 12.052], [9.139, 5.802, 11.303], [2.339, 4.651, 13.319], [3.541, 6.37, 7.103], [8.438, 3.956, 7.435], [7.487, 0.02, 9.933], [2.795, 9.296, 5.781], [7.815, 3.159, 11.783], [5.598, 9.187, 6.361], [8.16, 9.818, 12.413], [0.24, 7.899, 5.914], [2.719, 8.62, 13.123], [7.049, 2.952, 21.022], [2.93, 2.781, 17.449], [1.622, 6.46, 18.846], [9.546, 4.72, 15.443], [7.048, 9.953, 21.023], [3.21, 1.198, 21.52], [4.652, 4.503, 15.779], [0.545, 6.447, 22.615], [7.092, 1.2, 22.98], [9.577, 6.449, 21.221], [9.576, 2.949, 21.223], [6.916, 2.966, 18.91], [1.84, 4.698, 22.991], [0.545, 2.947, 22.615], [0.423, 8.198, 19.134], [5.98, 7.405, 16.721], [8.224, 1.275, 19.299], [7.092, 4.699, 22.978], [5.8, 2.946, 22.609], [2.92, 8.268, 19.308], [8.462, 4.698, 21.507], [1.526, 2.946, 18.9], [4.122, 4.463, 17.584], [6.81, 9.96, 18.899], [-0.601, 1.197, 23.035], [9.841, 1.117, 15.282], [8.226, 10.023, 17.446], [4.653, 1.196, 23.04], [3.228, 6.42, 17.503], [3.699, 8.684, 15.688], [0.546, 9.946, 22.615], [-0.602, 4.699, 23.037], [1.799, 6.451, 21.033], [5.706, 1.179, 19.399], [9.531, 4.648, 17.504], [8.228, 4.653, 19.349], [4.29, 1.212, 17.996], [9.575, 9.947, 21.224], [2.877, 10.191, 17.51], [2.904, 1.229, 19.483], [4.323, 9.947, 21.228], [5.799, 6.446, 22.608], [1.84, 1.201, 22.992], [4.652, 8.196, 23.04], [4.174, 8.367, 17.556], [8.462, 1.198, 21.508], [0.248, 9.868, 17.198], [1.797, 2.952, 21.032], [7.05, 6.451, 21.022], [6.774, 6.514, 18.949], [0.233, 2.912, 17.16], [1.84, 8.2, 22.989], [3.212, 8.197, 21.518], [8.228, 8.116, 19.235], [9.5, 8.307, 17.608], [4.652, 4.697, 23.04], [7.092, 8.199, 22.977], [8.174, 2.926, 17.272], [1.515, 9.938, 18.973], [9.466, 1.207, 17.542], [-0.602, 8.196, 23.037], [4.323, 2.947, 21.228], [5.658, 8.191, 19.147], [5.799, 9.946, 22.61], [8.463, 8.197, 21.507], [5.678, 4.853, 18.859], [5.421, 10.108, 17.385], [7.904, 5.993, 17.267], [4.324, 6.446, 21.226], [3.21, 4.697, 21.519], [1.797, 9.953, 21.033], [2.879, 4.638, 19.379], [10.223, 8.711, 11.575], [4.387, 6.401, 14.78], [1.769, 10.215, 15.516], [6.487, 1.075, 14.866], [1.587, 3.246, 13.614], [0.376, 1.182, 19.03], [0.447, 4.716, 18.982], [1.37, 8.672, 14.054], [8.231, 0.718, 13.979], [5.389, 9.606, 14.594], [5.504, 2.757, 17.448], [-0.11, 3.059, 14.696], [0.134, 6.553, 17.246], [0.083, 6.679, 14.646], [4.159, 7.966, 13.243], [6.498, 3.433, 15.286], [6.789, 5.914, 14.719]]}, "run_times": ["melt and quench of 2 cells with the learned potential PET-MAD, 64 runs (161 atoms): 2,178 to 7,550 s each on 4 vCPUs (AMD EPYC, Intel Xeon).", "r²SCAN relaxation, 127 runs (161 atoms): 115 to 838 s each on 16 vCPUs (AMD EPYC, Intel Xeon).", "HSE06 single point, 4 runs (161 atoms): 594 to 730 s each on 16 vCPUs (AMD EPYC)."]}